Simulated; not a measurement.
{"formula": "PbAuAsO4", "space_group": "P2/c", "property": "orbital make-up of the electronic states", "method": {"name": "r²SCAN, with Löwdin's projections of the states", "program": "our DFT code", "known_error": "In our tests on 61 crystals, our DFT code and VASP agreed within 0.05 eV on a centre and 1 point on a share nine times in ten, but another choice of orbitals often changes a share by 10 to 60% of itself, and typically moves a centre by 0.1 eV, or by 0.3 for an early metal's d and 0.7 for a metal's p."}, "notes": ["Our DFT code projects the states on free atoms' orbitals, made orthogonal by Löwdin's method, and our own script averages over energy, so counts and shares are approximate.", "A shell's centre is the mean energy of the middle 80% of its filled states, over all its element's atoms, and its marks are the means around their 10% and 90% points. Its count includes its share of the bonds, so a formally empty shell has one too.", "What a shell has below the lowest energy that is counted, as in the 2s bands of N, O and F, is left out, so its count can be short.", "Energies are from the valence-band top, and states are counted down to −12 eV, or −17 for Pb 6s and As 4s. A shell may have gaps between its marks, so its centre is a mean and needn't be a level. Weight in a distant band can pull a mark far out, and the centre too.", "The shares of the highest filled and the lowest empty state are means over any states that are degenerate with them. Those within 0.3 eV can differ, since a flatter band nearby can outweigh that state.", "The rest of the states lies in shells that aren't named, such as most elements' outer s, or in no orbital, as between the atoms. Most metals' empty p shells aren't projected on, so their neighbours' counts and shares take in part of that weight.", "These states are calculated without spin–orbit coupling, which would split Au 5d and Pb 6p.", "The remaining notes are on the crystal's structure and ground state.", "In our tests on compounds of Rh, Ir, Pd, Pt or Au with oxygen or a halogen, the gap in r²SCAN was typically 30 to 50% narrower than HSE06's, which may itself be too wide.", "With spin–orbit coupling a gap in r²SCAN is usually too narrow, so it needn't be nearer the real one than the gap without."], "values": {"filled_shells": {"Pb 6s": {"electrons_per_atom": 1.9, "centre_eV": -6.96, "lower_mark_eV": -9.5, "upper_mark_eV": -2.6}, "Pb 6p": {"electrons_per_atom": 0.9, "centre_eV": -4.91, "lower_mark_eV": -7.7, "upper_mark_eV": -2.6}, "Au 5d": {"electrons_per_atom": 9.5, "centre_eV": -3.32, "lower_mark_eV": -5.7, "upper_mark_eV": -1.8}, "As 4s": {"electrons_per_atom": 0.5, "centre_eV": -10.73, "lower_mark_eV": -11.3, "upper_mark_eV": -8.0}, "As 4p": {"electrons_per_atom": 1.2, "centre_eV": -6.92, "lower_mark_eV": -8.4, "upper_mark_eV": -4.4}, "O 2p": {"electrons_per_atom": 4.9, "centre_eV": -4.82, "lower_mark_eV": -8.4, "upper_mark_eV": -2.5}}, "shares_within_0.3_eV_of_the_valence_band_top_percent": {"Au 5d": 65, "O 2p": 19, "As 4p": 1, "Pb 6p": 1, "the rest": 13}, "shares_within_0.3_eV_of_the_conduction_band_bottom_percent": {"Pb 6p": 38, "O 2p": 16, "Au 5d": 12, "As 4s": 7, "As 4p": 1, "the rest": 25}, "shares_of_the_highest_filled_state_percent": {"Au 5d": 64, "O 2p": 23, "Pb 6s": 1, "As 4p": 1, "the rest": 11}, "shares_of_the_lowest_empty_state_percent": {"Pb 6p": 40, "O 2p": 15, "Au 5d": 13, "As 4s": 6, "As 4p": 1, "the rest": 25}}, "structure": {"cell": {"a": 4.846, "b": 8.538, "c": 5.862, "beta": 96.03}, "sites": [["Pb", "2e", 0, 0.162, 0.25], ["Au", "2b", 0.5, 0.5, 0], ["As", "2f", 0.5, 0.8374, 0.25], ["O", "4g", 0.2454, 0.0531, 0.612], ["O", "4g", 0.3664, 0.275, 0.9533]], "relaxed_in": "r²SCAN", "starting_structure": "a calculated one from the Open Quantum Materials Database"}, "ground_state": {"method": "r²SCAN", "program": "our DFT code", "energy_above_hull_meV_per_atom": 15, "magnetic_order": "none"}, "run_times": {"this_property": ["Our DFT code, r²SCAN single point with density of states (14 atoms, 75 k-points, 840-point k-mesh for the density of states): 15 s on 16 vCPUs (AMD EPYC)."]}}